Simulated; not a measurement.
{"formula": "RbPbMgCl6", "space_group": "P-31c", "property": "orbital make-up of the electronic states", "method": {"name": "r²SCAN+rVV10, with Löwdin's projections of the states", "program": "our DFT code", "known_error": "In our tests on 61 crystals, our DFT code and VASP agreed within 0.05 eV on a centre and 1 point on a share nine times in ten, but another choice of orbitals often changes a share by 10 to 60% of itself, and typically moves a centre by 0.1 eV, or by 0.3 for an early metal's d and 0.7 for a metal's p."}, "notes": ["Our DFT code projects the states on free atoms' orbitals, made orthogonal by Löwdin's method, and our own script averages over energy, so counts and shares are approximate.", "A shell's centre is the mean energy of the middle 80% of its filled states, over all its element's atoms, and its marks are the means around their 10% and 90% points. Its count includes its share of the bonds, so a formally empty shell has one too.", "Energies are from the valence-band top, and states are counted down to −17 eV. A shell may have gaps between its marks, so its centre is a mean and needn't be a level. Weight in a distant band can pull a mark far out, and the centre too.", "The shares of the highest filled and the lowest empty state are means over any states that are degenerate with them. Those within 0.3 eV can differ, since a flatter band nearby can outweigh that state.", "The rest of the states lies in shells that aren't named, such as most elements' outer s, or in no orbital, as between the atoms. Most metals' empty p shells aren't projected on, so their neighbours' counts and shares take in part of that weight.", "These states are calculated without spin–orbit coupling, which would split Pb 6p and Rb 4p.", "The remaining notes are on the crystal's structure and ground state.", "r²SCAN+rVV10 can choose the wrong magnetic order, or give one to a crystal that really has none."], "caution": "The crystal's structure or ground state is in some doubt; see the notes after the results.", "structure": {"cell": {"a": 6.768, "c": 14.081}, "sites": [["Rb", "2b", 0, 0, 0], ["Pb", "2c", "1/3", "2/3", 0.25], ["Mg", "2d", "2/3", "1/3", 0.25], ["Cl", "12i", 0.0227, 0.384, 0.6438]], "relaxed_in": "r²SCAN+rVV10", "starting_structure": "a calculated one from the Alexandria database"}, "values": {"filled_shells": {"Rb 4p": {"electrons_per_atom": 6.0, "centre_eV": -9.28, "lower_mark_eV": -9.3, "upper_mark_eV": -9.2}, "Pb 6s": {"electrons_per_atom": 1.7, "centre_eV": -6.71, "lower_mark_eV": -10.4, "upper_mark_eV": -0.3}, "Pb 6p": {"electrons_per_atom": 1.4, "centre_eV": null, "lower_mark_eV": null, "upper_mark_eV": -2.7}, "Cl 3p": {"electrons_per_atom": 5.6, "centre_eV": -2.23, "lower_mark_eV": -3.7, "upper_mark_eV": -1.4}}, "shares_within_0.3_eV_of_the_valence_band_top_percent": {"Cl 3p": 71, "Pb 6s": 27, "the rest": 2}, "shares_within_0.3_eV_of_the_conduction_band_bottom_percent": {"Cl 3p": 70, "Pb 6s": 28, "the rest": 2}, "shares_of_the_highest_filled_state_percent": {"Cl 3p": 72, "Pb 6s": 27, "the rest": 2}, "shares_of_the_lowest_empty_state_percent": {"Cl 3p": 69, "Pb 6s": 28, "the rest": 2}}, "ground_state": {"method": "r²SCAN+rVV10", "program": "our DFT code", "energy_above_hull_meV_per_atom": 90, "magnetic_order": "antiferromagnetic", "kind_of_order_is_decided_in_this_method": false}, "notes_on_the_results": {"notes": ["Part of Pb 6p lies far down, among the s bands, which pull its lower mark down to −14.6 eV, and can pull its centre too, which comes out at −5.92 eV, so neither is given as a value.", "The highest energy at which Rb 4p holds most of the states is −9.21 eV, and the next band begins 1.65 eV above that.", "The remaining notes are on the crystal's structure and ground state.", "The magnetic order is undecided, since the lowest states are too close to rank with confidence.", "The gap depends on the order: in r²SCAN+rVV10 and on the same k-points, another state, with a net moment of 1.0 μB per formula unit, has a gap that is 0.16 eV narrower.", "The ground state's band edges weren't searched for again with spin–orbit coupling, so its gap with that may be too wide.", "In r²SCAN+rVV10, a gap as narrow as this crystal's is often half the real one, or less.", "By the formula's charges, its Pb has a partly filled s shell, so in the real crystal those ions may split into two valences, and have no moments. In our tests the lowest forms of BaBiO₃, SrBiO₃ and BiO₂ had two Bi sites and no moments."]}, "run_times": {"this_property": ["Our DFT code, r²SCAN+rVV10 single point with density of states (36 atoms, 45 k-points, 160-point k-mesh for the density of states, spin-polarised): 4.0 min on 16 vCPUs (Intel Xeon)."]}}